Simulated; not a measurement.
{"formula": "Y2Sc5Ni2", "space_group": "Cmce", "property": "plasma frequency and Fermi velocity", "method": {"name": "r²SCAN", "program": "The DFT code and BoltzTraP2 26.3.1", "known_error": "In our tests on 28 metals, its plasma frequencies missed the measured ones by 13% in the median and were mostly too high, most of all in the magnets Fe and FeSn, at 1.7 and 2.6 times the measured."}, "notes": ["BoltzTraP2 interpolated the bands from 602 irreducible k-points. The sums over the Fermi surface are at 300 K, without spin–orbit coupling. The plasma frequency is Drude's, unscreened. All electrons are taken to have one mean free path λ, which isn't calculated. Correlations that make electrons heavier are left out.", "These are the figures of the magnetic order that is given, and can change much with that order."], "caution": "The crystal's structure or ground state is in some doubt; see the notes after the results.", "values": {"plasma_frequency_eV": 1.84, "rms_fermi_velocity_1e5_m_per_s": 1.8, "resistivity_times_mean_free_path_1e-16_ohm_m2": 28.7, "lowest_plasma_frequency_eV": 1.34, "highest_plasma_frequency_eV": 2.1, "resistivity_times_mean_free_path_along_best_axis_1e-16_ohm_m2": 23.1, "resistivity_times_mean_free_path_along_worst_axis_1e-16_ohm_m2": 46.7, "spin_polarisation_of_current_percent": -6}, "structure": {"cell": {"a": 19.467, "b": 6.526, "c": 6.505}, "sites": [["Y", "8d", 0.228, 0, 0], ["Sc", "4a", 0, 0, 0], ["Sc", "16g", 0.1049, 0.1743, 0.3274], ["Ni", "8f", 0, 0.125, 0.6249]], "relaxed_in": "r²SCAN", "starting_structure": "a calculated one from the Alexandria database"}, "ground_state": {"method": "r²SCAN", "program": "dft", "energy_above_hull_meV_per_atom": 75, "magnetic_order": "ferromagnetic", "kind_of_order_is_decided_in_this_method": false}, "notes_on_the_results": {"notes": ["The plasma frequency is 2.10 eV along b, 2.00 along c and 1.34 along a, with a root mean square of 1.84.", "The resistivity times λ is 23.1 × 10⁻¹⁶ Ω m² along b, 25.1 along c and 46.7 along a, with a harmonic mean of 28.7.", "The mean plasma frequency is 1.26 eV for the majority spin and 1.34 eV for the minority spin, which add in squares. In these sums the two spins have 0.51 and 0.42 states per eV and atom, with root-mean-square velocities of 1.66 and 1.95 × 10⁵ m/s. With one relaxation time, the current's spin polarisation is 6%, in favour of the minority spin.", "The remaining notes are on the crystal's structure and ground state.", "The magnetic order is undecided, since the lowest states are too close to rank with confidence. DFT often gives a metal weak moments that the real one lacks, so this one's may not be real."]}, "run_times": {"this_property": ["r²SCAN single point with band energies, 8 runs (18 atoms, 240 k-points, spin-polarised): from 60 s (bands at 42 k-points) to 3.7 min (bands at 228 k-points) on 16 vCPUs (Intel Xeon), summing to 20 min.", "BoltzTraP2, band interpolation and Boltzmann transport, 4 runs (18 atoms): from 4 s (23 bands, 42 irreducible k-points) to 7 s (24 bands, 602 irreducible k-points) on 4 vCPUs (Intel Xeon), summing to 21 s.", "Together these used 5.4 vCPU-hours."]}}